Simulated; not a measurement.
{"material": "ZnO with Li on 25% of the cation sites and Ga on 25% of the cation sites, stress-free", "wanted": "its permittivity, stiffness and piezoelectric constants", "series": ["ZnO with 12 Li on cation sites and 12 X on cation sites, in a cell of 48 formula units, stress-free: the element X changes", "ZnO with n Li on cation sites and n Ga on cation sites, in a cell of 48 formula units, stress-free: the number n changes"], "method": "Plane-wave PAW DFT in our DFT code, at 0 K, in a neutral periodic cell of 48 formula units, Zn24Li12Ga12O48, with a smooth cutoff centred at 570 eV (510 in HSE06). Structures were searched with the learned potential PET-MAD, and relaxed on the forces of r²SCAN+rVV10. The cations are in one fixed quasi-random arrangement. The cell's a and c are relaxed, and it keeps its hexagonal shape. Values in r²SCAN, PBEsol, LDA and HSE06 are each relaxed again in that functional, on its own lattice. Gaps are between the last filled and the first empty level on four k-points that include Γ, after a search for lower electronic states. Optical permittivities and Born charges are by perturbation theory, on k-points that our DFT code refines. The ions' harmonic response, the stiffness and the Berry phases are by finite differences on a shifted 2×2×2 k-mesh, and in HSE06 on those four points.", "definitions": "Permittivities are relative and at fixed strain, stiffnesses are at fixed field, and piezoelectric constants are the proper ones. All are those of one domain, with no part from moving walls, hopping defects or a change of phase. Axis 3 is c, from a cation to the anion that it bonds along c, and the tensors are averaged about it. d33f = e33/C33 and e31f = e31 − e33·C13/C33 are a clamped film's, kt² = e33²/(e33² + ε₀·ε33·C33), and the sound speed is the longitudinal one at open circuit. The effective polar frequency is that at which one vibration with all the Born charges' strength would give the ions' part of the permittivity. The shifts are means along axis 3, for a field or a strain along it, and linearity is tested only there. Coordinations are Hoppe's effective ones.", "known_errors": ["Mean errors of r²SCAN+rVV10 against measurements at room temperature, with marks that were set beforehand: undoped wurtzites' stiffness, 5% on 15 values (mark 10%); undoped wurtzites' piezoelectric constants, 17% on 6 values (mark 20%); undoped wurtzites' static permittivity, 8% on 5 values (mark 15%); d33 in wurtzite alloys other than AlScN, 57% on 4 values (mark 30%), which misses; their gain in d33, 37% on 6 changes with doping (mark 50%); wurtzites' optical permittivity, 12% on 11 values (mark 10%) and 37% on 5 changes with doping (mark 50%), which misses.", "For ZnO and its alloys alone, the sizes were off by these amounts: static permittivity +12 to +18% (2 values); constants e +9 to +43% (3 values); constants d +71 to +122% (2 values); stiffness −19 to +14% (5 values); optical permittivity +13 to +20% (7 values).", "Most alloys' measured values are films' or resonators', and laboratories differ by up to about half, so that error may not all be the method's. Strained films, GaN's piezoelectric constants and hosts other than AlN, GaN and ZnO weren't checked against measurements.", "Against denser k-meshes, in three alloys, the semilocal permittivities, stiffnesses and e33 moved by 0.2% at most, and the shears' e by under 2%.", "In 8 polar cells VASP, along our DFT code's patterns of shifts, differed on average by 12.6% in the ions' part of ε33, 1.2% in e33 and 0.3% in C33.", "In 12 nitride alloys, the standard deviation between two or three quasi-random arrangements was 0 to 8% in e33, 1 to 12% in d33f and 0 to 5% in ε33."], "phases": {"wurtzite": {"static_permittivity_33": {"r²SCAN+rVV10": 9.31, "r²SCAN": 9.39, "PBEsol": 10.26, "LDA": 9.74, "HSE06": 9.09}, "static_permittivity_11": {"r²SCAN+rVV10": 8.75, "r²SCAN": 8.85, "PBEsol": 9.61, "LDA": 9.13, "HSE06": 8.59}, "optical_permittivity_33": {"r²SCAN+rVV10": 3.89, "r²SCAN": 3.85, "PBEsol": 4.46, "LDA": 4.36, "HSE06": 3.46}, "optical_permittivity_11": {"r²SCAN+rVV10": 3.82, "r²SCAN": 3.78, "PBEsol": 4.35, "LDA": 4.27, "HSE06": 3.41}, "e33_C_per_m2": {"r²SCAN+rVV10": 1.31, "r²SCAN": 1.23, "PBEsol": 1.21, "LDA": 1.32, "HSE06": 1.13}, "e31_C_per_m2": {"r²SCAN+rVV10": -0.56, "r²SCAN": -0.51, "PBEsol": -0.52, "LDA": -0.58, "HSE06": -0.43}, "e15_C_per_m2": {"r²SCAN+rVV10": -0.52, "r²SCAN": -0.48, "PBEsol": -0.48, "LDA": -0.53, "HSE06": -0.41}, "d33_pm_per_V": {"r²SCAN+rVV10": 13.1, "r²SCAN": 11.9, "PBEsol": 12.3, "LDA": 12.8, "HSE06": 10.4}, "d31_pm_per_V": {"r²SCAN+rVV10": -6.2, "r²SCAN": -5.6, "PBEsol": -5.9, "LDA": -6.2, "HSE06": -4.7}, "d15_pm_per_V": {"r²SCAN+rVV10": -13.6, "r²SCAN": -12.1, "PBEsol": -12.9, "LDA": -13.8, "HSE06": -9.6}, "d33f_pm_per_V": {"r²SCAN+rVV10": 7.44, "r²SCAN": 7.02, "PBEsol": 7.22, "LDA": 7.19, "HSE06": 6.53}, "e31f_C_per_m2": {"r²SCAN+rVV10": -1.15, "r²SCAN": -1.04, "PBEsol": -1.05, "LDA": -1.17, "HSE06": -0.89}, "thickness_coupling_kt2_percent": {"r²SCAN+rVV10": 10.6, "r²SCAN": 9.4, "PBEsol": 8.8, "LDA": 9.9, "HSE06": 8.4}, "C33_GPa": {"r²SCAN+rVV10": 176, "r²SCAN": 175, "PBEsol": 168, "LDA": 183, "HSE06": 173}, "C11_GPa": {"r²SCAN+rVV10": 169, "r²SCAN": 167, "PBEsol": 160, "LDA": 174, "HSE06": 168}, "C12_GPa": {"r²SCAN+rVV10": 89, "r²SCAN": 85, "PBEsol": 82, "LDA": 92, "HSE06": 79}, "C13_GPa": {"r²SCAN+rVV10": 80, "r²SCAN": 76, "PBEsol": 73, "LDA": 83, "HSE06": 70}, "C44_GPa": {"r²SCAN+rVV10": 39, "r²SCAN": 40, "PBEsol": 37, "LDA": 39, "HSE06": 43}, "sound_speed_along_c_km_per_s": {"r²SCAN+rVV10": 6.26, "r²SCAN": 6.23, "PBEsol": 6.09, "LDA": 6.27, "HSE06": 6.19}, "gap_eV": {"r²SCAN+rVV10": 1.13, "r²SCAN": 1.14, "PBEsol": 0.68, "LDA": 0.77, "HSE06": 2.26}, "lattice_constants_A": {"r²SCAN+rVV10": [3.186, 5.098], "r²SCAN": [3.198, 5.117], "PBEsol": [3.196, 5.12], "LDA": [3.151, 5.055], "HSE06": [3.211, 5.126]}, "what_explains_them_in_r²SCAN+rVV10": {"c_over_a": 1.6, "mean_u": 0.3798, "least_and_most_buckling_of_a_column_A": [0.55, 0.7], "volume_per_cation_site_A3": 22.41, "density_g_per_cm3": 5.028, "by_element": {"Zn": {"coordination": 3.8, "bond_A": 1.956, "bader_charge_e": 1.28, "born_charge_11_33_e": [2.02, 2.08], "shift_against_O_pm_per_MV_per_cm": 0.36, "shift_against_O_pm_per_percent_of_strain": 1.45}, "Li": {"coordination": 3.8, "bond_A": 1.942, "bader_charge_e": 0.89, "born_charge_11_33_e": [1.03, 1.05], "shift_against_O_pm_per_MV_per_cm": 0.25, "shift_against_O_pm_per_percent_of_strain": 1.03}, "Ga": {"coordination": 3.8, "bond_A": 1.853, "bader_charge_e": 1.9, "born_charge_11_33_e": [2.72, 2.81], "shift_against_O_pm_per_MV_per_cm": 0.34, "shift_against_O_pm_per_percent_of_strain": 1.0}, "O": {"coordination": 3.8, "bond_A": 1.925, "bader_charge_e": -1.34, "born_charge_11_33_e": [-1.94, -2.01]}}, "largest_shear_stress_that_the_held_shape_leaves_GPa": 0.2, "effective_polar_frequency_11_33_per_cm": [388, 382], "ions'_part_of_the_permittivity_33": {"linear": 5.42, "between fields of ±1 MV/cm": 5.42}, "with_the_ions_clamped": {"e33_C_per_m2": -0.51, "C33_GPa": 312}, "ions'_part_of_e33_C_per_m2": {"linear": 1.82, "between strains of ±0.5%": 1.82}}}}, "changes": {"from": "ZnO, stress-free", "the wurtzite phase's static permittivity along c": {"r²SCAN+rVV10": -0.21, "r²SCAN": -0.26, "PBEsol": -0.6, "LDA": -0.37, "HSE06": 0.05, "methods_agree_on_the_sign": "too close to tell"}, "the wurtzite phase's e33, in C/m²": {"r²SCAN+rVV10": -0.02, "r²SCAN": -0.03, "PBEsol": -0.04, "LDA": 0.0, "HSE06": -0.03, "methods_agree_on_the_sign": "too close to tell"}, "the wurtzite phase's d33 with its plane clamped, in pm/V": {"r²SCAN+rVV10": 1.49, "r²SCAN": 1.31, "PBEsol": 1.47, "LDA": 1.68, "HSE06": 1.23, "methods_agree_on_the_sign": "yes"}, "the wurtzite phase's thickness coupling kt², in %": {"r²SCAN+rVV10": 2.0, "r²SCAN": 1.6, "PBEsol": 1.9, "LDA": 2.4, "HSE06": 1.3, "methods_agree_on_the_sign": "yes"}, "the wurtzite phase's C33, in GPa": {"r²SCAN+rVV10": -47, "r²SCAN": -46, "PBEsol": -49, "LDA": -56, "HSE06": -46, "methods_agree_on_the_sign": "yes"}}, "r²SCAN+rVV10_structure_of_the_wurtzite_phase": {"cell_A": [[9.559, 0.0, 0.0], [0.0, 11.037, 0.0], [0.0, 0.0, 10.195]], "fractional_positions": {"Zn": "0.0064 0.9965 0.0034; 0.1728 0.2480 0.0038; 0.0094 0.0014 0.4900; 0.1720 0.2450 0.4914; 0.0158 0.1615 0.7430; 0.1794 0.4144 0.7522; 0.9986 0.6737 0.2498; 0.0065 0.4966 0.5091; 0.0067 0.6703 0.7553; 0.3081 0.1534 0.2378; 0.4849 0.4090 0.2445; 0.4849 0.2395 0.5153; 0.4898 0.9333 0.2445; 0.4816 0.9289 0.7561; 0.8387 0.2412 0.9959; 0.6631 0.0013 0.5012; 0.8383 0.2427 0.5029; 0.6605 0.1673 0.7514; 0.8344 0.4115 0.7529; 0.6603 0.4963 0.9934; 0.8393 0.9253 0.2465; 0.6617 0.4905 0.5148; 0.8353 0.7546 0.5046; 0.6656 0.6677 0.7573", "Li": "0.0095 0.1633 0.2466; 0.1705 0.4140 0.2488; 0.1660 0.9237 0.2451; 0.1771 0.9223 0.7447; 0.3305 0.0003 0.9901; 0.3276 0.0030 0.4990; 0.3338 0.1629 0.7443; 0.4972 0.4171 0.7564; 0.3341 0.4984 0.0012; 0.3347 0.6663 0.7524; 0.6685 0.9977 0.9973; 0.8310 0.7579 0.0015", "Ga": "0.0077 0.4998 0.0029; 0.1737 0.7564 0.9957; 0.1634 0.7607 0.5102; 0.4951 0.2471 0.9872; 0.4988 0.7542 0.9928; 0.3301 0.6633 0.2446; 0.3326 0.4943 0.5081; 0.4992 0.7574 0.5076; 0.6637 0.1663 0.2463; 0.8360 0.4152 0.2514; 0.6674 0.6662 0.2512; 0.8380 0.9220 0.7577", "O": "0.0020 0.0003 0.1903; 0.1608 0.2591 0.1901; 0.0000 0.1679 0.4344; 0.1752 0.4272 0.4387; 0.9928 0.9933 0.6850; 0.1697 0.2551 0.6818; 0.0041 0.1661 0.9354; 0.1626 0.4242 0.9442; 0.9879 0.5012 0.1881; 0.1738 0.7420 0.1840; 0.0081 0.6696 0.4440; 0.1679 0.9046 0.4324; 0.9998 0.5022 0.6979; 0.1709 0.7451 0.6849; 0.0118 0.6635 0.9537; 0.1651 0.9061 0.9336; 0.3268 0.9923 0.1760; 0.5078 0.2463 0.1797; 0.3368 0.1653 0.4255; 0.4923 0.4232 0.4383; 0.3323 0.0029 0.6787; 0.5043 0.2571 0.6955; 0.3390 0.1695 0.9387; 0.4974 0.4101 0.9526; 0.3322 0.5085 0.1949; 0.5007 0.7386 0.1897; 0.3355 0.6695 0.4367; 0.5045 0.9057 0.4341; 0.3379 0.5068 0.6831; 0.5029 0.7500 0.6839; 0.3361 0.6728 0.9523; 0.5062 0.9089 0.9448; 0.6664 0.0086 0.1932; 0.8189 0.2587 0.1937; 0.6633 0.1704 0.4295; 0.8338 0.4212 0.4335; 0.6745 0.9947 0.6931; 0.8357 0.2467 0.6924; 0.6622 0.1706 0.9465; 0.8429 0.4229 0.9520; 0.6726 0.5030 0.2019; 0.8218 0.7468 0.1977; 0.6552 0.6676 0.4367; 0.8301 0.9161 0.4401; 0.6716 0.5027 0.6993; 0.8345 0.7572 0.6970; 0.6587 0.6682 0.9521; 0.8348 0.9167 0.9348"}}, "run_times": ["one phase's search with PET-MAD, and its r²SCAN+rVV10 relaxations in our DFT code, 2 runs (96 atoms): 76 to 124 s each on 8 vCPUs (Intel Xeon).", "r²SCAN+rVV10 relaxations and responses to fields and strains, for 1 phase, in our DFT code (96 atoms): 6,616 s on 16 vCPUs (Intel Xeon).", "the phases relaxed again in r²SCAN, in our DFT code, with steps from PET-MAD (96 atoms): 45 s on 8 vCPUs (Intel Xeon).", "r²SCAN relaxations and responses to fields and strains, for 1 phase, in our DFT code (96 atoms): 3,399 s on 16 vCPUs (Intel Xeon 6975P-C).", "the phases relaxed again in PBEsol, in our DFT code, with steps from PET-MAD (96 atoms): 37 s on 8 vCPUs (Intel Xeon).", "PBEsol relaxations and responses to fields and strains, for 1 phase, in our DFT code (96 atoms): 4,530 s on 16 vCPUs (AMD EPYC).", "the phases relaxed again in LDA, in our DFT code, with steps from PET-MAD (96 atoms): 52 s on 8 vCPUs (Intel Xeon).", "LDA relaxations and responses to fields and strains, for 1 phase, in our DFT code (96 atoms): 2,434 s on 16 vCPUs (AMD EPYC).", "HSE06 relaxations and responses to fields and strains, for 1 phase, in our DFT code (96 atoms): 9,580 s on 16 vCPUs (Intel Xeon)."]}